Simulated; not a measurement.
{"formula": "U5Mo10B24", "space_group": "Pmmn", "property": "altermagnetism and spin splitting", "method": {"name": "r²SCAN", "program": "dft", "known_error": "Its classing of a given order agreed with a second analysis for all 137 antiferromagnets in our tests, so it is as sure as the calculated order and structure."}, "notes": ["The values leave out spin–orbit coupling.", "The remaining notes are on the crystal's structure and ground state.", "A partly filled 5f shell has several states in r²SCAN, and a calculation can end in one that is up to 0.1 eV per atom above the lowest, with another gap and another ranking of the magnetic orders. In our tests, r²SCAN's volumes for metals with moments on uranium ran from 4% too small to 7% too large.", "The moments on uranium are the spins alone, without the orbital moment, which opposes the spin and is usually as large or larger. The real moments on uranium, and their order, may be quite different, and in many such metals they vanish.", "DFT can miss strong correlation in the 5f bands of uranium, so the real states at the Fermi level may be quite different.", "r²SCAN can give a metal moments that are too large, or that the real one lacks, and can choose the wrong order."], "values": {"is_altermagnet": false, "largest_spin_moment_within_a_sphere_μB": 1.61, "best_other_order_less_best_altermagnet_meV_per_magnetic_atom": -20}, "structure": {"origin_choice": 2, "cell": {"a": 3.115, "b": 17.961, "c": 14.634}, "sites": [["U", "2a", 0.25, 0.25, 0.0188], ["U", "4e", 0.25, 0.5062, 0.8223], ["U", "4e", 0.25, 0.6363, 0.4761], ["Mo", "2b", 0.25, 0.75, 0.1584], ["Mo", "2b", 0.25, 0.75, 0.6571], ["Mo", "4e", 0.25, 0.0378, 0.3724], ["Mo", "4e", 0.25, 0.1627, 0.2238], ["Mo", "4e", 0.25, 0.1703, 0.7077], ["Mo", "4e", 0.25, 0.6061, 0.0349], ["B", "2a", 0.25, 0.25, 0.4572], ["B", "2a", 0.25, 0.25, 0.5796], ["B", "2b", 0.25, 0.75, 0.3595], ["B", "2b", 0.25, 0.75, 0.8344], ["B", "4e", 0.25, 0.0144, 0.5281], ["B", "4e", 0.25, 0.0206, 0.0208], ["B", "4e", 0.25, 0.0571, 0.6392], ["B", "4e", 0.25, 0.1055, 0.0847], ["B", "4e", 0.25, 0.1511, 0.863], ["B", "4e", 0.25, 0.1635, 0.3836], ["B", "4e", 0.25, 0.5734, 0.2978], ["B", "4e", 0.25, 0.6192, 0.19], ["B", "4e", 0.25, 0.6248, 0.6661], ["B", "4e", 0.25, 0.657, 0.891]], "relaxed_in": "r²SCAN", "starting_structure": "a measured one from the Crystallography Open Database"}, "ground_state": {"method": "r²SCAN", "program": "dft", "energy_above_hull_meV_per_atom": 0, "magnetic_order": "antiferromagnetic"}, "notes_on_the_results": {"notes": ["In the calculated order, spins are parallel out to 5.14 Å, and opposed in all of the U3–U3 pairs at 5.18 Å and in all of the U1–U2 pairs at 5.20 Å. An element's sites are numbered as they come in the structure. The real crystal's pattern can be another.", "It isn't an altermagnet, since an inversion takes one spin's atoms to the other's, which makes the two spins' bands the same at every k-point. Of the orders that were searched, the best altermagnet lies 20 meV per U higher. That compares the best order of each sort on the structure and k-points of the search's rougher runs, and so leaves out what each gains by relaxing."]}}